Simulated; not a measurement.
{"formula": "Cs3W2Cl9", "space_group": "P6_3/mmc", "property": "infrared spectrum", "method": {"name": "r²SCAN+U+rVV10 (U = 3 eV on W), from the harmonic vibrations at Γ and the Born charges, with those charges from Berry phases, and with the electronic permittivity in HSE06", "program": "dft", "known_error": "In our tests of r²SCAN on 200 measured infrared and Raman lines of 41 crystals, half of the frequencies were within 1.6% and nine in ten within 7%, soft ones worst, but no intensity was compared with a measurement; none of those tests was on a magnet."}, "notes": ["By symmetry, the optical modes are 5A1g + 6E1g + 8E2g, seen in Raman spectra alone; 5A2u + 7E1u, seen in infrared spectra alone; and A1u + 2A2g + 6B1g + 2B1u + B2g + 5B2u + 6E2u, seen in neither.", "Only a few kinds of bond are examined in naming a mode's motion, so it may also stretch others.", "The magnetic order has less symmetry than the atoms, and the modes are averaged over its domains, so any splitting that it causes is left out.", "The lines are at their harmonic, transverse frequencies. Stability away from Γ wasn't calculated. Intensities are areas, averaged over directions and for a mole of the formula as it's written. A relative one has the largest as 100, and is null where symmetry forbids the line. Brackets give the direction of the field that is absorbed. Only the main shares of the kinetic energy are given.", "The values leave out spin–orbit coupling.", "The remaining notes are on the crystal's structure and ground state.", "The magnetic orders were compared without spin–orbit coupling, which is strong on W, and can change which is lowest.", "r²SCAN+U+rVV10 can choose the wrong magnetic order, or give one to a crystal that really has none."], "caution": "Some of these results are doubtful; see the notes after them.", "values": {"infrared_active_lines": 12, "strongest_line_cm-1": 301, "its_intensity_km_per_mol": 366, "total_intensity_km_per_mol": 1082, "highest_polar_longitudinal_frequency_cm-1": 320, "lines": [{"frequency_cm-1": 22, "symmetry": "E2g", "relative_intensity": null, "raman_active": true, "kinetic_energy": "W 41%, Cl 30%, Cs 29%", "motion": "shifts W₂Cl₉ groups"}, {"frequency_cm-1": 29, "symmetry": "E2u", "relative_intensity": null, "raman_active": false, "kinetic_energy": "Cs 58%, Cl 29%"}, {"frequency_cm-1": 36, "symmetry": "B1g", "relative_intensity": null, "raman_active": false, "kinetic_energy": "Cs 36%, W 36%, Cl 28%", "motion": "shifts W₂Cl₉ groups"}, {"frequency_cm-1": 45, "symmetry": "E1g", "relative_intensity": null, "raman_active": true, "kinetic_energy": "Cs 59%, Cl 26%, W 16%"}, {"frequency_cm-1": 51, "symmetry": "E1u (⊥ c)", "relative_intensity": 3, "raman_active": false, "kinetic_energy": "Cs 84%"}, {"frequency_cm-1": 52, "symmetry": "B2u", "relative_intensity": null, "raman_active": false, "kinetic_energy": "Cs 72%"}, {"frequency_cm-1": 53, "symmetry": "E2g", "relative_intensity": null, "raman_active": true, "kinetic_energy": "Cs 95%"}, {"frequency_cm-1": 55, "symmetry": "A1g", "relative_intensity": null, "raman_active": true, "kinetic_energy": "Cs 91%"}, {"frequency_cm-1": 58, "symmetry": "B1g", "relative_intensity": null, "raman_active": false, "kinetic_energy": "Cs 95%"}, {"frequency_cm-1": 58, "symmetry": "A2u (∥ c)", "relative_intensity": 1, "raman_active": false, "kinetic_energy": "Cs 85%"}, {"frequency_cm-1": 61, "symmetry": "B1g", "relative_intensity": null, "raman_active": false, "kinetic_energy": "Cs 66%, W 27%"}, {"frequency_cm-1": 61, "symmetry": "E1g", "relative_intensity": null, "raman_active": true, "kinetic_energy": "Cs 39%, Cl 36%, W 25%", "motion": "turns W₂Cl₉ groups"}, {"frequency_cm-1": 64, "symmetry": "A2u (∥ c)", "relative_intensity": 11, "raman_active": false, "kinetic_energy": "Cs 75%, W 15%"}, {"frequency_cm-1": 65, "symmetry": "E1u (⊥ c)", "relative_intensity": 20, "raman_active": false, "kinetic_energy": "Cs 69%, W 21%"}, {"frequency_cm-1": 66, "symmetry": "E2g", "relative_intensity": null, "raman_active": true, "kinetic_energy": "Cs 70%, W 20%"}, {"frequency_cm-1": 68, "symmetry": "E2u", "relative_intensity": null, "raman_active": false, "kinetic_energy": "Cs 39%, W 32%, Cl 29%"}, {"frequency_cm-1": 70, "symmetry": "A2g", "relative_intensity": null, "raman_active": false, "kinetic_energy": "Cl 100%", "motion": "turns W₂Cl₉ groups"}, {"frequency_cm-1": 73, "symmetry": "B1u", "relative_intensity": null, "raman_active": false, "kinetic_energy": "Cl 100%", "motion": "turns W₂Cl₉ groups"}, {"frequency_cm-1": 80, "symmetry": "A1g", "relative_intensity": null, "raman_active": true, "kinetic_energy": "W 63%, Cl 28%", "motion": "bends W₂Cl₉ groups"}, {"frequency_cm-1": 82, "symmetry": "B2u", "relative_intensity": null, "raman_active": false, "kinetic_energy": "W 56%, Cs 25%, Cl 19%", "motion": "bends W₂Cl₉ groups"}, {"frequency_cm-1": 97, "symmetry": "E2g", "relative_intensity": null, "raman_active": true, "kinetic_energy": "Cl 99%", "motion": "bends W₂Cl₉ groups"}, {"frequency_cm-1": 97, "symmetry": "B2g", "relative_intensity": null, "raman_active": false, "kinetic_energy": "Cl 100%", "motion": "bends W₂Cl₉ groups"}, {"frequency_cm-1": 100, "symmetry": "A1u", "relative_intensity": null, "raman_active": false, "kinetic_energy": "Cl 100%", "motion": "bends W₂Cl₉ groups"}, {"frequency_cm-1": 102, "symmetry": "E1u (⊥ c)", "relative_intensity": 7, "raman_active": false, "kinetic_energy": "Cl 94%", "motion": "bends W₂Cl₉ groups"}, {"frequency_cm-1": 125, "symmetry": "E1g", "relative_intensity": null, "raman_active": true, "kinetic_energy": "Cl 72%, W 28%", "motion": "bends W₂Cl₉ groups"}, {"frequency_cm-1": 127, "symmetry": "E2u", "relative_intensity": null, "raman_active": false, "kinetic_energy": "Cl 79%, W 20%", "motion": "bends W₂Cl₉ groups"}, {"frequency_cm-1": 139, "symmetry": "A2g", "relative_intensity": null, "raman_active": false, "kinetic_energy": "Cl 100%", "motion": "bends W₂Cl₉ groups"}, {"frequency_cm-1": 140, "symmetry": "B1u", "relative_intensity": null, "raman_active": false, "kinetic_energy": "Cl 100%", "motion": "bends W₂Cl₉ groups"}, {"frequency_cm-1": 141, "symmetry": "E1u (⊥ c)", "relative_intensity": 10, "raman_active": false, "kinetic_energy": "Cl 94%", "motion": "bends W₂Cl₉ groups"}, {"frequency_cm-1": 143, "symmetry": "E2u", "relative_intensity": null, "raman_active": false, "kinetic_energy": "Cl 83%, W 15%", "motion": "bends W₂Cl₉ groups"}, {"frequency_cm-1": 144, "symmetry": "E2g", "relative_intensity": null, "raman_active": true, "kinetic_energy": "Cl 93%", "motion": "bends W₂Cl₉ groups"}, {"frequency_cm-1": 145, "symmetry": "E1g", "relative_intensity": null, "raman_active": true, "kinetic_energy": "Cl 88%", "motion": "bends W₂Cl₉ groups"}, {"frequency_cm-1": 154, "symmetry": "A2u (∥ c)", "relative_intensity": 23, "raman_active": false, "kinetic_energy": "Cl 86%", "motion": "bends W₂Cl₉ groups"}, {"frequency_cm-1": 155, "symmetry": "E2g", "relative_intensity": null, "raman_active": true, "kinetic_energy": "Cl 91%", "motion": "bends W₂Cl₉ groups"}, {"frequency_cm-1": 155, "symmetry": "E1u (⊥ c)", "relative_intensity": 10, "raman_active": false, "kinetic_energy": "Cl 91%", "motion": "bends W₂Cl₉ groups"}, {"frequency_cm-1": 159, "symmetry": "A1g", "relative_intensity": null, "raman_active": true, "kinetic_energy": "Cl 90%", "motion": "bends W₂Cl₉ groups"}, {"frequency_cm-1": 159, "symmetry": "B1g", "relative_intensity": null, "raman_active": false, "kinetic_energy": "Cl 91%", "motion": "bends W₂Cl₉ groups"}, {"frequency_cm-1": 162, "symmetry": "B2u", "relative_intensity": null, "raman_active": false, "kinetic_energy": "Cl 89%", "motion": "bends W₂Cl₉ groups"}, {"frequency_cm-1": 206, "symmetry": "E2u", "relative_intensity": null, "raman_active": false, "kinetic_energy": "Cl 94%", "motion": "stretches W–Cl antisymmetrically"}, {"frequency_cm-1": 206, "symmetry": "E1g", "relative_intensity": null, "raman_active": true, "kinetic_energy": "Cl 94%", "motion": "stretches W–Cl antisymmetrically"}, {"frequency_cm-1": 227, "symmetry": "A2u (∥ c)", "relative_intensity": 34, "raman_active": false, "kinetic_energy": "Cl 80%, W 19%", "motion": "stretches W–Cl"}, {"frequency_cm-1": 237, "symmetry": "B1g", "relative_intensity": null, "raman_active": false, "kinetic_energy": "Cl 83%, W 17%", "motion": "stretches W–Cl"}, {"frequency_cm-1": 259, "symmetry": "E2g", "relative_intensity": null, "raman_active": true, "kinetic_energy": "Cl 92%", "motion": "stretches W–Cl"}, {"frequency_cm-1": 259, "symmetry": "E1u (⊥ c)", "relative_intensity": 31, "raman_active": false, "kinetic_energy": "Cl 92%", "motion": "stretches W–Cl"}, {"frequency_cm-1": 274, "symmetry": "A1g", "relative_intensity": null, "raman_active": true, "kinetic_energy": "Cl 89%", "motion": "stretches W–Cl symmetrically"}, {"frequency_cm-1": 275, "symmetry": "B2u", "relative_intensity": null, "raman_active": false, "kinetic_energy": "Cl 89%", "motion": "stretches W–Cl symmetrically"}, {"frequency_cm-1": 293, "symmetry": "E1g", "relative_intensity": null, "raman_active": true, "kinetic_energy": "Cl 85%, W 15%", "motion": "stretches W–Cl antisymmetrically"}, {"frequency_cm-1": 296, "symmetry": "E2g", "relative_intensity": null, "raman_active": true, "kinetic_energy": "Cl 81%, W 19%", "motion": "stretches W–Cl antisymmetrically"}, {"frequency_cm-1": 298, "symmetry": "E2u", "relative_intensity": null, "raman_active": false, "kinetic_energy": "Cl 85%, W 15%", "motion": "stretches W–Cl antisymmetrically"}, {"frequency_cm-1": 301, "symmetry": "E1u (⊥ c)", "relative_intensity": 100, "raman_active": false, "kinetic_energy": "Cl 81%, W 19%", "motion": "stretches W–Cl antisymmetrically"}, {"frequency_cm-1": 309, "symmetry": "A2u (∥ c)", "relative_intensity": 44, "raman_active": false, "kinetic_energy": "Cl 91%", "motion": "stretches W–Cl symmetrically"}, {"frequency_cm-1": 323, "symmetry": "B1g", "relative_intensity": null, "raman_active": false, "kinetic_energy": "Cl 88%", "motion": "stretches W–Cl symmetrically"}, {"frequency_cm-1": 324, "symmetry": "B2u", "relative_intensity": null, "raman_active": false, "kinetic_energy": "Cl 89%", "motion": "stretches W–Cl symmetrically"}, {"frequency_cm-1": 326, "symmetry": "A1g", "relative_intensity": null, "raman_active": true, "kinetic_energy": "Cl 89%", "motion": "stretches W–Cl symmetrically"}]}, "structure": {"cell": {"a": 7.236, "c": 17.91}, "sites": [["Cs", "2b", 0, 0, 0.25], ["Cs", "4f", "1/3", "2/3", 0.0742], ["W", "4f", "1/3", "2/3", 0.6653], ["Cl", "6h", 0.5043, 0.0086, 0.25], ["Cl", "12k", 0.1733, 0.3466, 0.5906]], "relaxed_in": "r²SCAN+U+rVV10 (U = 3 eV on W)", "starting_structure": "a measured one from the Crystallography Open Database"}, "ground_state": {"method": "r²SCAN+U+rVV10", "program": "dft", "energy_above_hull_meV_per_atom": 0, "magnetic_order": "antiferromagnetic"}, "notes_on_the_results": {"notes": ["Those differ slightly, which adds to the error of any difference between the runs, and can by itself fail a check.", "The field's k-mesh was a little too coarse. So HSE06's response is corrected by half of the change that PBEsol+U shows from that mesh to a converged one, since HSE06's electronic permittivity changed by about that share in our tests. Uncorrected, the mean electronic permittivity is 3.11. In our tests HSE06's electronic permittivity was 5% below the measured one in MnO, and 7 to 25% below PBEsol+U's in four oxides.", "The Born charges, as means over directions and each element's atoms, are 1.35 for Cs, 2.27 for W and −0.96 for Cl. A line's dipole needn't follow from the mean Born charges, since their principal values run from −1.56 to −0.43 for Cl.", "The remaining notes are on the crystal's structure and ground state.", "The lowest calculated mixture of competing phases rests on the fitted energy of W, with which that metal's compounds are usually off by 0.1 eV for each of its atoms, and seldom by over 0.3. Alloys and other metal-rich compounds of W are left out in r²SCAN+U+rVV10, and one of them might lower the mixture.", "A U works against bonds between atoms of Mo or W, and favours moments in their place. In this crystal, atoms of Mo or W have moments, and their polyhedra share edges or faces. Not all such neighbours really bond. But if these do, their moments, their couplings and the gap may be false, and a form with shorter bonds may be more stable.", "The ground state's band edges weren't searched for again with spin–orbit coupling, so its gap with that may be too wide.", "The gap in r²SCAN+U+rVV10 may be too narrow, but a U on Mo or W can also open a gap in a crystal that is really a metal."]}, "run_times": {"this_property": ["r²SCAN+U+rVV10 finite-difference Γ-point phonons with their ground state (56 atoms, 8 k-points, spin-polarised): 25 min on 16 vCPUs (Intel Xeon).", "r²SCAN+U+rVV10 single point with Berry-phase polarisation, 29 runs (56 atoms, 16 k-points, spin-polarised): 49 s to 3.1 min each on 16 vCPUs, summing to 53 min.", "HSE06 single point (56 atoms, 2 k-points, spin-polarised): 54 s on 16 vCPUs (Intel Xeon).", "HSE06 DFPT permittivity and Born charges with their ground state (56 atoms, 2 k-points, spin-polarised): 2.9 h on 32 vCPUs (AMD EPYC).", "PBEsol+U single point, 2 runs (56 atoms, spin-polarised): 15 s (8 k-points) and 44 s (45 k-points) on 16 vCPUs.", "PBEsol+U single point with band energies, 2 runs (56 atoms, 45 k-points, spin-polarised): 76 s (bands at 17 k-points) and 1.8 min (bands at 29 k-points) on 16 vCPUs (Intel Xeon).", "PBEsol+U DFPT permittivity and Born charges with their ground state (56 atoms, 2 k-points, spin-polarised): 8.9 min on 16 vCPUs (Intel Xeon).", "PBEsol+U DFPT permittivity and Born charges with their ground state (56 atoms, 8 k-points, further k-points of its own for the field's response, spin-polarised): 72 s on 16 vCPUs (AMD EPYC).", "Together these used 116 vCPU-hours."]}}